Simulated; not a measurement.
{"formula": "Ba3CaGe2O8", "space_group": "P-3m1", "property": "Seebeck coefficient against doping and temperature", "of": {"carriers": "holes"}, "method": {"name": "Boltzmann equation at a constant relaxation time, on r²SCAN's bands with spin–orbit coupling", "program": "The DFT code and BoltzTraP2 26.3.1", "known_error": "In our only tests with gaps over 1 eV in r²SCAN, on three oxides and TiCoSb, whose gaps reach 2.2 eV, it fell short of all 14 measured coefficients, typically by a third."}, "notes": ["BoltzTraP2 interpolated the bands from 52 k-points that symmetry leaves distinct, and misses further points near the edges by about 2 meV.", "Each mass is that of one parabolic band with as many holes and the same conductivity or Seebeck coefficient.", "The values without an axis are for grains of all orientations side by side.", "While one sign of carrier conducts, the coefficient depends on how the relaxation time changes with energy, and not on its length. The second set of values has scattering in proportion to the density of states, which in doped crystals missed measurements by more, nearly always falling short, and sometimes had the wrong sign.", "Doping only moves the Fermi level in the static crystal's bands, which is crude at 10²¹ per cm³. Phonon drag and polarons are left out, and whether the crystal can be so doped or so heated isn't calculated.", "The remaining notes are on the crystal's structure and ground state.", "The gap in r²SCAN is typically 20 to 30% too narrow, by our tests."], "caution": "Some of these results are doubtful; see the notes after them.", "structure": {"cell": {"a": 5.895, "c": 7.492}, "sites": [["Ba", "1a", 0, 0, 0], ["Ba", "2d", "1/3", "2/3", 0.3403], ["Ca", "1b", 0, 0, 0.5], ["Ge", "2d", "1/3", "2/3", 0.7861], ["O", "2d", "1/3", "2/3", 0.0158], ["O", "6i", 0.1744, 0.8256, 0.692]], "relaxed_in": "r²SCAN", "starting_structure": "a calculated one from the Alexandria database"}, "values": {"net_doping_per_cm3": [1e+18, 1e+19, 1e+20, 1e+21], "seebeck_coefficient_microvolt_per_K": {"300 K": [775, 577, 379, 186], "600 K": [862, 664, 466, 271], "900 K": [917, 719, 521, 325]}, "seebeck_coefficient_with_scattering_by_density_of_states_microvolt_per_K": {"300 K": [720, 522, 326, 152], "600 K": [823, 625, 427, 235], "900 K": [887, 688, 491, 296]}, "seebeck_coefficient_by_axis_microvolt_per_K": {"a": {"300 K": [760, 562, 366, 186], "600 K": [926, 728, 530, 341], "900 K": [976, 778, 580, 382]}, "c": {"300 K": [782, 583, 385, 187], "600 K": [824, 625, 427, 227], "900 K": [856, 658, 460, 261]}}, "conductivity_over_relaxation_time_1e18_per_ohm_m_s": {"300 K": [0.0038, 0.038, 0.37, 3.4], "600 K": [0.0027, 0.027, 0.27, 2.6], "900 K": [0.0024, 0.024, 0.24, 2.3]}, "conductivity_over_relaxation_time_by_axis_1e18_per_ohm_m_s": {"a": {"300 K": [0.0017, 0.017, 0.17, 1.4], "600 K": [0.0015, 0.015, 0.15, 1.5], "900 K": [0.0018, 0.018, 0.18, 1.9]}, "c": {"300 K": [0.0079, 0.079, 0.79, 7.4], "600 K": [0.0051, 0.051, 0.51, 4.8], "900 K": [0.0035, 0.035, 0.35, 3.3]}}, "fermi_level_below_the_valence_band_top_eV": {"300 K": [-0.17, -0.12, -0.06, 0.01], "600 K": [-0.41, -0.29, -0.17, -0.04], "900 K": [-0.66, -0.48, -0.3, -0.12]}, "conductivity_mass_in_electron_masses": {"300 K": [7.5, 7.5, 7.6, 8.4], "600 K": [10, 10, 10, 11], "900 K": [12, 12, 12, 12]}, "seebeck_mass_in_electron_masses": {"300 K": [8.9, 8.9, 8.9, 8.5], "600 K": [8.7, 8.7, 8.7, 8.7], "900 K": [8.9, 8.9, 8.9, 8.9]}, "highest_power_factor_over_relaxation_time_1e10_W_per_m_K2_s": {"300 K": 12, "600 K": 19, "900 K": 25}, "doping_at_that_power_factor_per_cm3": {"300 K": 1e+21, "600 K": 1e+21, "900 K": 1e+21}, "seebeck_coefficient_at_that_power_factor_microvolt_per_K": {"300 K": 186, "600 K": 271, "900 K": 325}, "gap_of_these_bands_eV": 5.05}, "ground_state": {"method": "r²SCAN", "program": "dft", "energy_above_hull_meV_per_atom": 0, "magnetic_order": "none"}, "notes_on_the_results": {"notes": ["The holes are so heavy that they may hop rather than move in bands, which the calculation assumes.", "The bands have a gap of 5.05 eV, against a gap of 5.04 eV without spin–orbit coupling.", "Within 0.3 eV of their top, the valence bands have maxima at K (2 valleys), at Γ (one valley, 0.01 eV lower), at Γ (one valley, 0.04 eV lower), at Γ (one valley, 0.13 eV lower) and further off at other points. Valleys with a barrier of under 15 meV between them count as one.", "The highest power factor is sought among the dopings of 10¹⁷ to 10²¹ per cm³ that give the coefficient the carriers' own sign, and leave the Fermi level within 0.5 eV of the gap. At 300, 600 and 900 K it is still rising at one of those limits."]}, "run_times": {"this_property": ["r²SCAN+SOC single point with band energies, 3 runs (14 atoms, 48 k-points): from 18 s (bands at 6 k-points) to 20 s (bands at 47 k-points) on 16 vCPUs (Intel Xeon), summing to 58 s.", "BoltzTraP2, band interpolation and Boltzmann transport (14 atoms, 16 bands, 52 irreducible k-points): 8 s on 4 vCPUs (AMD EPYC).", "BoltzTraP2, band interpolation and search for valleys (14 atoms, 16 bands, 52 irreducible k-points): 3 s on 4 vCPUs (AMD EPYC).", "Together these used 16 vCPU-minutes."]}}